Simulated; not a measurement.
{"formula": "Li4CoAlO6", "space_group": "C2", "property": "electric field gradients and quadrupole couplings", "method": {"name": "r²SCAN+U (U = 2.3 eV on Co)", "program": "dft", "known_error": "In our tests on 74 crystals, none a known magnet or with a U, 83 quadrupole couplings lay typically 10% from the measured ones, but small ones can be far off, and in four salts with nearly degenerate d orbitals Fe's Mössbauer splittings were mostly 1.6 to 3 times too large."}, "notes": ["The gradients are for atoms at rest. Vzz is the tensor's principal value of largest size. A coupling is the size of eQVzz/h, for the isotope's tabulated quadrupole moment Q (Stone, IAEA, INDC(NDS)-0833, 2021). A site's number counts its element's sites in the structure's order.", "The gradients are those of the magnetic state, whose order, uneven filling of the orbitals or slight distortion can give a site a gradient or an asymmetry that the structure's symmetry forbids. Where it makes a site's atoms differ, the largest is given. An NQR line leaves out the hyperfine field of that order, which would split it.", "The remaining notes are on the crystal's structure and ground state.", "In our tests on oxides, the gap in r²SCAN with a U missed measured ones by 0.5 eV on average, and was about as often too wide as too narrow.", "r²SCAN+U can choose the wrong magnetic order, or give one to a crystal that really has none."], "caution": "The crystal's structure or ground state is in some doubt; see the notes after the results.", "structure": {"cell": {"a": 4.87, "b": 8.443, "c": 4.975, "beta": 109.21}, "sites": [["Li", "2a", 0, 0, 0], ["Li", "2a", 0, 0.3223, 0], ["Li", "2a", 0, 0.6434, 0], ["Li", "2b", 0, 0.1593, 0.5], ["Co", "2b", 0, 0.4913, 0.5], ["Al", "2b", 0, 0.8243, 0.5], ["O", "4c", 0.2138, 0.6567, 0.7262], ["O", "4c", 0.2415, 0.479, 0.2805], ["O", "4c", 0.2477, 0.8405, 0.277]], "relaxed_in": "r²SCAN+U (U = 2.3 eV on Co)", "starting_structure": "a calculated one from the Open Quantum Materials Database"}, "values": {"sites": {"Li1": {"Vzz_1e21_V_per_m2": 0.164, "asymmetry": 0.34, "isotope": "7Li", "quadrupole_coupling_size_MHz": 0.158, "highest_NQR_line_MHz": 0.081}, "Li2": {"Vzz_1e21_V_per_m2": -0.023, "asymmetry": 0.0, "isotope": "7Li", "quadrupole_coupling_size_MHz": 0.022, "highest_NQR_line_MHz": 0.011}, "Li3": {"Vzz_1e21_V_per_m2": -0.151, "asymmetry": 0.06, "isotope": "7Li", "quadrupole_coupling_size_MHz": 0.146, "highest_NQR_line_MHz": 0.073}, "Li4": {"Vzz_1e21_V_per_m2": 0.011, "asymmetry": 0.6, "isotope": "7Li", "quadrupole_coupling_size_MHz": 0.011, "highest_NQR_line_MHz": 0.006}, "Co": {"Vzz_1e21_V_per_m2": -16.2, "asymmetry": 0.4, "isotope": "59Co", "quadrupole_coupling_size_MHz": 164, "highest_NQR_line_MHz": 34.6}, "Al": {"Vzz_1e21_V_per_m2": 0.33, "asymmetry": 0.07, "Vzz_axis": "at 55° to its shortest bond (to O)", "isotope": "27Al", "quadrupole_coupling_size_MHz": 1.17, "highest_NQR_line_MHz": 0.349}, "O1": {"Vzz_1e21_V_per_m2": 10.4, "asymmetry": 0.21, "isotope": "17O", "quadrupole_coupling_size_MHz": 6.47, "highest_NQR_line_MHz": 1.92}, "O2": {"Vzz_1e21_V_per_m2": 10.9, "asymmetry": 0.19, "isotope": "17O", "quadrupole_coupling_size_MHz": 6.76, "highest_NQR_line_MHz": 2.01}, "O3": {"Vzz_1e21_V_per_m2": 11.9, "asymmetry": 0.25, "isotope": "17O", "quadrupole_coupling_size_MHz": 7.37, "highest_NQR_line_MHz": 2.18}}}, "ground_state": {"method": "r²SCAN+U", "program": "dft", "energy_above_hull_meV_per_atom": 35, "magnetic_order": "antiferromagnetic"}, "notes_on_the_results": {"notes": ["By Löwdin's projections, Al's p orbital along the axis of Vzz holds 0.45 electrons, and the two across it 0.46 each on average. These counts move charge from anions to cations, so they compare only between sites with like neighbours, and to about 0.03 electron. In our tests an imbalance of under 0.2 electron followed the gradient poorly.", "The remaining notes are on the crystal's structure and ground state.", "The electrons with a U may settle in several states, and this is the lowest that a search found in this cell."]}, "run_times": {"this_property": ["r²SCAN+U single point with electric field gradients (24 atoms, 256 k-points, spin-polarised): 31 s on 16 vCPUs (Intel Xeon).", "r²SCAN+U single point (24 atoms, 256 k-points, spin-polarised): 43 s on 16 vCPUs (Intel Xeon).", "Together these used 20 vCPU-minutes."]}}